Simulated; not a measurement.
{"formula": "La3Pt6Zn2", "space_group": "Im-3m", "property": "orbital make-up of the electronic states", "method": {"name": "r²SCAN, with Löwdin's projections of the states", "program": "our DFT code", "known_error": "In our tests on 61 crystals, our DFT code and VASP agreed within 0.05 eV on a centre and 1 point on a share nine times in ten, but another choice of orbitals often changes a share by 10 to 60% of itself, and typically moves a centre by 0.1 eV, or by 0.3 for an early metal's d and 0.7 for a metal's p."}, "notes": ["Our DFT code projects the states on free atoms' orbitals, made orthogonal by Löwdin's method, and our own script averages over energy, so counts and shares are approximate.", "A shell's centre is the mean energy of the middle 80% of its filled states, over all its element's atoms, and its marks are the means around their 10% and 90% points. Its count includes its share of the bonds, so a formally empty shell has one too.", "In our tests against measurement (in arXiv:1505.05245 and arXiv:2007.11150), r²SCAN put the d states of Zn and Cd 1.6 to 3.2 eV too high.", "Energies are from the Fermi level, and states are counted down to −12 eV, or −17 for La 5d and Zn 3d. A shell may have gaps between its marks, so its centre is a mean and needn't be a level. Weight in a distant band can pull a mark far out, and the centre too.", "Densities of states are of both spins, and are converged to about 5%, except beside narrow peaks and in dips. Those at the Fermi level are averaged over about 0.1 eV, so beside a steep edge they take in its tail.", "The rest of the states lies in shells that aren't named, such as most elements' outer s, or in no orbital, as between the atoms. Most metals' empty p shells aren't projected on, so their neighbours' counts and shares take in part of that weight.", "The d shell of La is wide enough to take in part of the neighbours' states, so its weight in the filled states and at the Fermi level can be too high.", "The f shell of La is empty in the free atom, so its count is mixed in from other states, and its weight in the filled states and at the Fermi level depends much on the projection.", "These states are calculated without spin–orbit coupling, which would split Pt 5d."], "values": {"filled_shells": {"La 5d": {"electrons_per_atom": 2.2, "centre_eV": -3.02, "lower_mark_eV": -5.9, "upper_mark_eV": -0.4}, "La 4f": {"electrons_per_atom": 0.2, "centre_eV": -2.69, "lower_mark_eV": -4.8, "upper_mark_eV": -0.5}, "Pt 5d": {"electrons_per_atom": 9.0, "centre_eV": -3.35, "lower_mark_eV": -5.2, "upper_mark_eV": -1.7}, "Zn 3d": {"electrons_per_atom": 10.0, "centre_eV": -7.44, "lower_mark_eV": -7.7, "upper_mark_eV": -6.7}}, "states_at_the_fermi_level_per_eV_per_atom": 0.49, "mean_states_per_eV_per_atom_in_ranges_from_the_fermi_level": {"−1.5 to 0 eV": 0.43, "−0.3 to 0 eV": 0.47, "0 to 0.3 eV": 0.32, "0 to 1.5 eV": 0.64}, "shares_at_the_fermi_level_percent": {"La 5d": 40, "Pt 5d": 20, "La 4f": 4, "the rest": 36}, "states_at_the_fermi_level_per_eV_per_atom_of_its_element": {"La 5d": 0.72, "La 4f": 0.063, "Pt 5d": 0.18, "Zn 3d": 0.009}}, "structure": {"cell": {"a": 9.691}, "sites": [["La", "12e", 0.3031, 0, 0], ["Pt", "24h", 0, 0.3231, 0.3231], ["Zn", "8c", 0.25, 0.25, 0.25]], "relaxed_in": "r²SCAN", "starting_structure": "a guess, made by putting other elements into a known structure and scaling its cell"}, "ground_state": {"method": "r²SCAN", "program": "our DFT code", "energy_above_hull_meV_per_atom": 69, "magnetic_order": "none"}, "notes_on_the_results": {"notes": ["Within 1.5 eV of the Fermi level the density of states, per eV and atom and averaged over about 0.1 eV, is highest (0.94) at +0.90 eV. Within 1.5 eV of the Fermi level it is lowest (0.18) at −0.40 eV."]}, "run_times": {"this_property": ["Our DFT code, r²SCAN single point with density of states (22 atoms, 5×5×5 k-mesh, 10×10×10 k-mesh for the density of states): 1.7 min on 16 vCPUs (Intel Xeon)."]}}